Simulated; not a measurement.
{"reaction": "[WO₄]²⁻ + C₂H₅NO₂ ⇌ [WO₃(C₂H₄NO₂)(OH)]²⁻", "what": "Exchange of hydroxide, oxide or water for C₂H₅NO₂, to give W(VI) with 1 × glycinate, at a net charge of −2", "ligand": {"name": "glycinate", "as_a_neutral_molecule": "C₂H₅NO₂", "SMILES_without_its_movable_protons,_and_with_its_donors_numbered": "[NH2:1]CC([O-:2])=[O:3]"}, "about": "An equilibrium in water at 25 °C and infinite dilution, of the sort that decides what wet etches, cleans and polishes dissolve and keep in solution. A complex here has one central atom, and is given in its lowest form found, with whatever number of bound waters that has. Ions and ligands are crossed to fill series, so many of these species would really precipitate, polymerise or react further, or form too slowly to be seen, and none of that is considered.", "series": ["Exchange of hydroxide, oxide or water for C₂H₅NO₂, to give M(VI) with 1 × glycinate, at a net charge of −2", "Exchange of hydroxide, oxide or water for L, with a charge of 0, to give W(VI) with 1 × L, at a net charge of −2", "Exchange of hydroxide, oxide or water for C₂H₅NO₂, to give W(VI) with n × glycinate, at a net charge of −2", "Exchange of hydroxide, oxide or water for C₂H₅NO₂, to give W(VI) with 1 × glycinate, at a net charge of q"], "method": {"solvent": "There are two models of the water, both inside a continuum. The fuller one gives each solute 12 explicit outer waters, beyond any that are bound to its centre. The other has no outer waters. The continuum has no hydrogen bonds, and hydrates small or highly charged ions too weakly, so without outer waters a reaction that neutralises charge is often too favourable by many powers of ten.", "structures": "The learned potential OrbMol-v2, with a cheap continuum and corrections from DFT, searched the number of bound waters, the donors, the protons' places, the shape and the conformation. The lowest forms were then relaxed in B3LYP-D4 by PySCF, in C-PCM water with SMD's radii, with def2-SVP on H to F, def2-TZVP on heavier atoms (less the main groups' f functions), and diffuse functions on N, chalcogens and halogens. They were ranked by their free energy in ωB97M-V, the main method, less 8 kJ/mol for each bound water, which is our estimate of its gain from outer waters. The lowest was given outer waters, as were any close second and any likely form with one or two more bound waters, which may last only among outer ones. The lowest of those was then taken, by that method and the potential's vibrations, or by DFT's own where those were in doubt. It's used in every method. The model with no outer waters uses the form from which that cluster was begun, which needn't be its own lowest. Except under its clusters, a species is described below as it is with no outer waters.", "outer_waters": "The learned potential searched about 250 arrangements of the outer waters on that form, and B3LYP-D4 relaxed the whole of the likeliest cluster in which the solute keeps its protons and ligands. Its vibrations are from one-sided differences of DFT's forces, less the potential's estimate of their anharmonic error. A solute X has the chemical potential of X(H₂O)₁₂, less that of (H₂O)₁₂ at a twelfth of the liquid's concentration. One minimum so stands for the liquid's many arrangements. Bound waters may come off as it relaxes, which leaves more than 12 outer ones, and those further ones are subtracted at water's own chemical potential. The solute's conformation isn't searched again among the waters, so it may keep an inner hydrogen bond that they would really open. A free ligand, or an ion with only water's ligands, usually has the mean of two or three independent searches. Any CCSD(T) value with outer waters is ωB97M-V's, plus what CCSD(T) changes in the reaction without them, in which each proton is for this counted as H₃O⁺ less H₂O. There is none if a species has another form among the waters.", "free_energies": "All methods share the terms for nuclear motion: a rigid rotor with B3LYP-D4's unscaled harmonic vibrations, from differences of its forces, with Grimme's free-rotor entropy for modes under about 100 cm⁻¹. Small imaginary wavenumbers, which waters' nearly free turns often give, count as real. The terms include the spin's multiplicity and the symmetry number, which for a complex and its clusters is that of its donors on the nearest ideal polyhedron, halved if it's chiral and its ligand isn't. A linear complex has the whole molecule's, if that is larger. Other forms, conformers and orbital degeneracy aren't counted. Solutes are at 1 mol/L, and water is the pure liquid.", "stand_ins": "So it searched again, with a closed-shell element standing in for the centre, for the forms and outer waters of [WO₄]²⁻, and for the forms and outer waters of [WO₃(C₂H₄NO₂)(OH)]²⁻. DFT relaxed both results with the real element, and the second was taken if it was clearly lower or a new form.", "energies": "Final energies are single points by PySCF, in the def2-TZVPD basis with density fitting, in SMD's continuum of water at 25 °C, with SMD18's radii for Br and I and at least 2 Å for each metal. Elements past Kr have def2's scalar-relativistic core potentials, and there is no other relativity, no spin–orbit coupling and no counterpoise correction. The second continuum is C-PCM, with 1.2 times the van der Waals radii (1.32 Å for H, and at least 2.4 Å for metals) and no surface tensions. The values in a vacuum are on the same structures. There most ions with two or more negative charges don't bind their last electrons, which only the basis holds in. CCSD(T) is a composite estimate of its basis limit in a vacuum, with ωB97M-V's solvation energy added: Hartree–Fock in quadruple zeta, MP2's correlation extrapolated from triple and quadruple zeta (both by PySCF), and Psi4's DLPNO-CCSD(T) less its local MP2 in triple zeta, with its normal cut-offs, but for a tight one on pairs and looser ones on triples. The bases are jun-cc-pV(n+d)Z for H, B to F and Al to Cl, cc-pwCVnZ for the d block, and aug-cc-pwCVnZ less its highest diffuse shell for the heavier p block, with core potentials from Cu on. The d block's outer cores and the heavier p block's d shells are correlated, and other cores are frozen. On 14 small reactions of ours, the local approximation was 0.014 eV (0.6% of their mean size) from canonical CCSD(T) on average, and at most 0.04 eV (3%), and bound every complex a little too weakly. The local approximation can err more for a metal's oxo ions than for other species. On seven such reactions it was within 0.04 eV of canonical CCSD(T) for four, and off by 1.0, 2.2 and 2.3 powers of ten for the rest, the last being for HMnO₄'s pKa with no outer waters, which it puts at −2.0 against the canonical −4.3 (about 50% off).", "water": "With outer waters, a water molecule's chemical potential is the step from (H₂O)₁₂ to (H₂O)₁₃, by the means of about 16 searches of each. Without them, it's that of one molecule in the continuum, at 55.34 mol/L.", "properties": "Charges, spins and Wiberg's bond orders are of ωB97M-V's orbitals in SMD, in intrinsic atomic orbitals that are built on the free atoms' Hartree–Fock orbitals. The frontier levels are that calculation's too, where the lowest empty one is often a diffuse state, and the dipole is about the centre of mass.", "tests": "Of 464 species that were searched again with twice the starts, 13 came out over 14 kJ/mol lower with outer waters, which is 2.5 powers of ten in a constant, and 13 as much higher. The largest fall was 25 kJ/mol. Of 925 searches of outer waters on ions that had several, 1 ended over 25 kJ/mol above their middle one, or the lower of two. Such a stray is left out, but wouldn't be noticed in a complex with a ligand, which nearly always has only one. In 189 reactions with no outer waters, ωB97M-V/def2-QZVPPD was 2.9 kJ/mol from the main method on average (4.2% of their free energies' mean size). In 189 reactions with no outer waters, ωB97M-V by Psi4 was 0.9 kJ/mol from the main method on average (1.3% of their free energies' mean size).", "runs": "The runs below include those on rival forms, whose warnings needn't apply to the forms that are used."}, "results": [{"model": "with 12 outer waters", "equation": "[WO₄]²⁻ + C₂H₅NO₂ ⇌ [WO₃(C₂H₄NO₂)(OH)]²⁻", "known_error": "We found too few measured constants of this sort to check it. As a rough guide, this is the check of our binding constants. Against 553 binding constants that were measured, or follow from measured constants, ωB97M-V's values with 12 outer waters were 2.5 powers of ten off on average (50% of their mean size), with a mean error of +1.8.", "scatter": "Independent searches of one solute's outer waters scatter by about 6 kJ/mol, which here is a standard deviation of about 1.3 in the value.", "log₁₀ K of exchange": {"ωB97M-V": -0.2, "PBE0-D3(BJ)": -3.3, "r²SCAN-D4": -1.4, "CCSD(T)": -0.6}, "agreement": "The 4 methods agree in sign, and span 3.1. They share the structures and the model of the water, whose errors aren't in that spread."}, {"model": "with no outer waters", "equation": "[WO₄]²⁻ + C₂H₅NO₂ ⇌ [WO₃(C₂H₄NO₂)(OH)]²⁻", "known_error": "We found too few measured constants of this sort to check it. As a rough guide, this is the check of our binding constants. Against 553 binding constants that were measured, or follow from measured constants, ωB97M-V's values with no outer waters were 9.3 powers of ten off on average (185% of their mean size), with a mean error of +9.3.", "log₁₀ K of exchange": {"ωB97M-V": -0.5, "PBE0-D3(BJ)": -2.2, "r²SCAN-D4": -1.1, "LC-ωPBE-D3(BJ)": -0.8, "CCSD(T)": -0.9}, "agreement": "The 5 methods agree in sign, and span 1.7. They share the structures and the model of the water, whose errors aren't in that spread.", "in_another_continuum": {"ωB97M-V in C-PCM": 2.6}}], "free_energy's_parts_kJ_per_mol": {"ωB97M-V energy in a vacuum": -251.8, "ωB97M-V SMD solvation": 215.2, "B3LYP-D4 nuclear motion, with spin and symmetry": 39.6, "total with no outer waters": 3.0, "ωB97M-V change to the model with outer waters": -1.7, "total with 12 outer waters": 1.4}, "species": [{"species": "[WO₄]²⁻", "spin": "singlet", "coordination_number": 4, "shape": "tetrahedral", "bonds_to_the_centre": [{"donor": "O", "B3LYP-D4_lengths_Å": [1.795, 1.795, 1.795, 1.795], "ωB97M-V_bond_orders": [1.31, 1.31, 1.31, 1.31]}], "ωB97M-V_charges_e": {"W": 1.99, "O, on average": -1.0}, "ωB97M-V_levels_eV": {"highest filled": -9.658, "lowest empty": 1.085}, "ωB97M-V_dipole_D": 0.0, "ωB97M-V_SMD_solvation_energy_kJ_per_mol": -933.3, "CCSD_T1_diagnostic": 0.0237, "B3LYP-D4_zero_point_energy_kJ_per_mol": 28.0, "B3LYP-D4_symmetric_stretch_of_the_bonds_to_the_centre_cm⁻¹": 911, "symmetry_number": 12, "searched": {"relaxations by the learned potential": 528, "constitutions ranked by DFT": 23, "forms that DFT began to relax": 11}, "its_clusters_with_outer_waters": [{"hydrogen_bonds_given_to_the_outer_waters": 0, "hydrogen_bonds_taken_from_them": 8, "ωB97M-V_charge_on_them_e": -0.57, "B3LYP-D4_bonds_to_the_centre_Å": {"O": [1.791, 1.792, 1.795, 1.796]}, "ωB97M-V_chemical_potential_less_that_with_no_outer_waters_kJ_per_mol": -34.4}, {"hydrogen_bonds_given_to_the_outer_waters": 0, "hydrogen_bonds_taken_from_them": 8, "ωB97M-V_charge_on_them_e": -0.56, "B3LYP-D4_bonds_to_the_centre_Å": {"O": [1.782, 1.79, 1.794, 1.812]}, "ωB97M-V_chemical_potential_less_that_with_no_outer_waters_kJ_per_mol": -26.1}, {"hydrogen_bonds_given_to_the_outer_waters": 0, "hydrogen_bonds_taken_from_them": 9, "ωB97M-V_charge_on_them_e": -0.61, "B3LYP-D4_bonds_to_the_centre_Å": {"O": [1.78, 1.789, 1.802, 1.805]}, "ωB97M-V_chemical_potential_less_that_with_no_outer_waters_kJ_per_mol": -30.8}]}, {"species": "C₂H₅NO₂", "spin": "singlet", "the_ligands'_movable_protons_are_on": {"amine N": 1}, "most_positive_proton": {"on": "N", "ωB97M-V_charge_e": 0.39, "B3LYP-D4_bond_length_Å": 1.029}, "ωB97M-V_most_negative_donor's_charge_e": -0.76, "ωB97M-V_levels_eV": {"highest filled": -9.966, "lowest empty": 1.012}, "ωB97M-V_dipole_D": 15.44, "ωB97M-V_SMD_solvation_energy_kJ_per_mol": -195.6, "CCSD_T1_diagnostic": 0.016, "B3LYP-D4_zero_point_energy_kJ_per_mol": 213.5, "symmetry_number": 1, "searched": {"relaxations by the learned potential": 264, "constitutions ranked by DFT": 4, "forms that DFT began to relax": 11}, "its_clusters_with_outer_waters": [{"hydrogen_bonds_given_to_the_outer_waters": 3, "hydrogen_bonds_taken_from_them": 3, "ωB97M-V_charge_on_them_e": -0.06, "ωB97M-V_chemical_potential_less_that_with_no_outer_waters_kJ_per_mol": -8.4}, {"hydrogen_bonds_given_to_the_outer_waters": 2, "hydrogen_bonds_taken_from_them": 3, "ωB97M-V_charge_on_them_e": -0.11, "ωB97M-V_chemical_potential_less_that_with_no_outer_waters_kJ_per_mol": -5.4}, {"hydrogen_bonds_given_to_the_outer_waters": 3, "hydrogen_bonds_taken_from_them": 5, "ωB97M-V_charge_on_them_e": -0.12, "ωB97M-V_chemical_potential_less_that_with_no_outer_waters_kJ_per_mol": -6.4}]}, {"species": "[WO₃(C₂H₄NO₂)(OH)]²⁻", "spin": "singlet", "coordination_number": 6, "shape": "distorted octahedral", "opposite_each_other": ["O and OH", "O and amine N of C₂H₄NO₂", "O and carboxyl O of C₂H₄NO₂"], "bonds_to_the_centre": [{"donor": "carboxyl O of C₂H₄NO₂", "B3LYP-D4_lengths_Å": [2.256], "ωB97M-V_bond_orders": [0.28]}, {"donor": "amine N of C₂H₄NO₂", "B3LYP-D4_lengths_Å": [2.388], "ωB97M-V_bond_orders": [0.26]}, {"donor": "O", "B3LYP-D4_lengths_Å": [1.776, 1.784, 1.795], "ωB97M-V_bond_orders": [1.44, 1.41, 1.36]}, {"donor": "OH", "B3LYP-D4_lengths_Å": [2.075], "ωB97M-V_bond_orders": [0.51]}], "ωB97M-V_charges_e": {"W": 1.97, "C₂H₄NO₂": -0.61, "O, on average": -0.91, "OH": -0.62}, "most_positive_proton": {"on": "O", "ωB97M-V_charge_e": 0.372, "B3LYP-D4_bond_length_Å": 0.967}, "ωB97M-V_levels_eV": {"highest filled": -9.418, "lowest empty": 1.056}, "ωB97M-V_dipole_D": 10.36, "ωB97M-V_SMD_solvation_energy_kJ_per_mol": -913.7, "CCSD_T1_diagnostic": 0.0215, "B3LYP-D4_zero_point_energy_kJ_per_mol": 240.7, "symmetry_number": 0.5, "searched": {"relaxations by the learned potential": 880, "constitutions ranked by DFT": 97, "forms that DFT began to relax": 35}, "other_forms": [{"form": "[WO₃(C₂H₄NO₂)(OH)]²⁻", "spin": "singlet", "shape": "trigonal bipyramidal", "donors": {"amine N of C₂H₄NO₂": 1, "O": 3, "OH": 1}, "free_energy_above_it_with_no_outer_waters_kJ_per_mol": {"ωB97M-V": 8.0, "PBE0-D3(BJ)": -0.1, "r²SCAN-D4": 4.6, "LC-ωPBE-D3(BJ)": 8.1}}, {"form": "[WO₂(C₂H₄NO₂)(OH)₃]²⁻", "spin": "singlet", "shape": "octahedral", "donors": {"amine N of C₂H₄NO₂": 1, "OH": 3, "O": 2}, "free_energy_above_it_with_no_outer_waters_kJ_per_mol": {"ωB97M-V": 22.2, "PBE0-D3(BJ)": 22.9, "r²SCAN-D4": 20.6, "LC-ωPBE-D3(BJ)": 23.8}}], "B3LYP-D4_harmonic_wavenumbers_cm⁻¹": "66 102 114 174 185 221 224 254 260 272 317 332 342 400 455 507 577 603 710 718 769 791 892 920 938 1051 1086 1164 1312 1356 1400 1437 1591 1626 3068 3124 3492 3566 3823", "B3LYP-D4_atoms_Å": "W 0.000 0.000 0.000; N 0.804 -0.667 2.148; C 2.271 -0.653 2.209; C 2.867 0.358 1.231; O 4.055 0.702 1.363; O 2.098 0.776 0.296; H 0.448 -1.595 2.384; H 0.411 -0.016 2.830; H 2.651 -0.448 3.220; H 2.654 -1.640 1.906; O 0.808 -1.527 -0.488; O -1.641 -0.538 0.417; O -0.142 0.864 -1.555; O -0.266 1.704 1.154; H 0.547 2.212 1.282", "forms_compared_with_outer_waters": {"about": "Each is from its own search, and as DFT left it. Their free energies are by ωB97M-V and the learned potential's vibrations, and are unsure by about 10 kJ/mol. ", "forms": [{"form": "[WO₃(C₂H₄NO₂)(OH)]²⁻", "spin": "singlet", "shape": "octahedral", "donors": {"amine N of C₂H₄NO₂": 1, "carboxyl O of C₂H₄NO₂": 1, "O": 3, "OH": 1}, "free_energy_kJ_per_mol": 0}, {"form": "[WO₂(C₂H₄NO₂)(OH)₃]²⁻", "spin": "singlet", "shape": "octahedral", "donors": {"amine N of C₂H₄NO₂": 1, "OH": 3, "O": 2}, "free_energy_kJ_per_mol": 26}, {"form": "[WO₃(C₂H₄NO₂)(OH)]²⁻", "spin": "singlet", "shape": "trigonal bipyramidal", "donors": {"amine N of C₂H₄NO₂": 1, "O": 3, "OH": 1}, "free_energy_kJ_per_mol": 50}]}, "its_clusters_with_outer_waters": [{"hydrogen_bonds_given_to_the_outer_waters": 2, "hydrogen_bonds_taken_from_them": 9, "ωB97M-V_charge_on_them_e": -0.56, "B3LYP-D4_bonds_to_the_centre_Å": {"carboxyl O of C₂H₄NO₂": [2.253], "amine N of C₂H₄NO₂": [2.352], "O": [1.78, 1.789, 1.805], "OH": [2.04]}, "ωB97M-V_chemical_potential_less_that_with_no_outer_waters_kJ_per_mol": -38.8}], "the_first_cluster's_B3LYP-D4_atoms_Å": "W 0.000 0.000 0.000; N 0.601 -0.218 2.263; C 2.046 -0.079 2.462; C 2.670 0.812 1.401; O 3.836 1.223 1.549; O 1.954 1.061 0.366; H 0.281 -1.117 2.646; H 0.104 0.509 2.780; H 2.302 0.311 3.458; H 2.526 -1.065 2.362; O 1.089 -1.427 -0.192; O -1.568 -0.772 0.337; O -0.096 0.588 -1.687; O -0.624 1.780 0.777; H -0.127 2.583 0.530; O 0.282 -3.784 0.866; H -0.620 -3.810 0.476; H 0.660 -2.947 0.488; O 2.006 1.016 -3.350; H 1.176 0.819 -2.849; H 2.367 1.776 -2.842; O -2.606 -1.165 2.848; H -2.315 -1.042 1.914; H -1.917 -1.759 3.209; O -0.988 3.118 -2.370; H -0.520 3.636 -1.684; H -0.721 2.193 -2.164; O 5.283 0.316 -0.678; H 4.563 -0.195 -1.126; H 4.853 0.658 0.136; O 2.767 2.941 -1.444; H 2.601 2.226 -0.784; H 3.746 3.014 -1.520; O 5.502 2.780 -1.829; H 6.081 3.294 -1.246; H 5.504 1.863 -1.447; O -2.073 1.650 3.081; H -1.570 1.764 2.235; H -2.275 0.691 3.109; O -2.291 -3.349 -0.158; H -2.357 -3.468 -1.117; H -2.081 -2.389 -0.034; O 3.228 -1.061 -1.907; H 2.501 -1.227 -1.256; H 2.857 -0.360 -2.492; O 0.622 4.176 -0.281; H 0.733 5.052 0.117; H 1.495 3.938 -0.672; O -0.393 -2.872 3.332; H -0.109 -3.288 2.474; H 0.137 -3.294 4.024"}], "run_times": ["a search by a learned potential (OrbMol-v2, with a cheap continuum), with single points by B3LYP-D4 in C-PCM water in PySCF, 6 runs (3 to 21 atoms): 18 to 510 s each on 8 vCPUs (AMD EPYC, Intel Xeon).", "relaxation of the likeliest forms by B3LYP-D4 in C-PCM water, in PySCF, 7 runs (3 to 10 atoms): 17 to 198 s each on 4 vCPUs (AMD EPYC).", "a search by a learned potential (OrbMol-v2, with a cheap continuum), with single points and forces by B3LYP-D4 in C-PCM water in PySCF, 2 runs (14 to 21 atoms): 142 to 603 s each on 8 vCPUs (AMD EPYC).", "a search by a learned potential (OrbMol-v2, with a cheap continuum and a closed-shell stand-in for the centre), with single points by B3LYP-D4 in C-PCM water in PySCF, 2 runs (14 to 21 atoms): 41 to 277 s each on 8 vCPUs (AMD EPYC).", "a search by a learned potential (OrbMol-v2, with a cheap continuum and a closed-shell stand-in for the centre), with single points and forces by B3LYP-D4 in C-PCM water in PySCF, 2 runs (14 to 21 atoms): 165 to 836 s each on 8 vCPUs (AMD EPYC).", "vibrations by B3LYP-D4 in C-PCM water, in PySCF, 3 runs (3 to 10 atoms): 5 to 87 s each on 4 vCPUs (AMD EPYC).", "def2-TZVPD single points in PySCF, in four functionals in SMD water, and in ωB97M-V also in C-PCM and a vacuum, 9 runs (3 to 18 atoms): 11 to 756 s each on 4 vCPUs (AMD EPYC, Intel Xeon).", "a search for forms with more bound waters by a learned potential (OrbMol-v2, with a cheap continuum), with single points by B3LYP-D4 in C-PCM water in PySCF, 2 runs (11 to 18 atoms): 37 to 50 s each on 8 vCPUs (AMD EPYC).", "a search of outer waters by a learned potential (OrbMol-v2, with a cheap continuum), 9 runs (41 to 54 atoms): 595 to 1,335 s each on 32 vCPUs (AMD EPYC, Intel Xeon).", "relaxation with outer waters by B3LYP-D4 in C-PCM water, in PySCF, 15 runs (41 to 54 atoms): 357 to 2,221 s each on 16 vCPUs (AMD EPYC, Intel Xeon).", "a search of outer waters by a learned potential (OrbMol-v2, with a cheap continuum), with a closed-shell stand-in for the centre, 6 runs (41 to 54 atoms): 392 to 1,706 s each on 32 vCPUs (AMD EPYC, Intel Xeon).", "vibrations with outer waters by B3LYP-D4 in C-PCM water, in PySCF, 8 runs (41 to 51 atoms): 1,348 to 2,010 s each on 32 vCPUs (AMD EPYC).", "def2-TZVPD single points in PySCF, in three functionals in SMD water, 8 runs (41 to 51 atoms): 569 to 1,170 s each on 16 vCPUs (AMD EPYC, Intel Xeon).", "relaxation of the likeliest forms by B3LYP-D4 in C-PCM water, in PySCF, 5 runs (18 to 21 atoms): 188 to 772 s each on 8 vCPUs (AMD EPYC).", "vibrations by B3LYP-D4 in C-PCM water, in PySCF, 3 runs (15 to 18 atoms): 257 to 403 s each on 16 vCPUs (AMD EPYC).", "def2-TZVPD single points in PySCF, in three functionals in SMD water (54 atoms): 966 s on 32 vCPUs (AMD EPYC)."]}